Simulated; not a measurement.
{"formula": "Nb6Cr7", "space_group": "R-3m", "property": "a calculation that gave no result", "of": {"calculation": "small strains"}, "method": {"name": "small strains, for the crystal as relaxed in r²SCAN", "program": "The DFT code for the ground state"}, "notes": ["The remaining notes are on the crystal's structure and ground state.", "r²SCAN puts the magnetic metals Cr, Fe and Co too low in energy beside many of their compounds, so one that has been made can seem unstable, most of all where that element is among its competing phases.", "r²SCAN can give a metal moments that are too large, or that the real one lacks, and can choose the wrong order."], "caution": "The crystal's structure or ground state is in some doubt; see the notes after the results.", "structure": {"cell": {"a": 4.922, "c": 27.494}, "sites": [["Nb", "6c", 0, 0, 0.1675], ["Nb", "6c", 0, 0, 0.3507], ["Nb", "6c", 0, 0, 0.4528], ["Cr", "3a", 0, 0, 0], ["Cr", "18h", 0.1652, 0.8348, 0.7402]], "relaxed_in": "r²SCAN", "starting_structure": "a calculated one from the Materials Project"}, "ground_state": {"method": "r²SCAN", "program": "dft", "energy_above_hull_meV_per_atom": 160, "magnetic_order": "ferrimagnetic", "kind_of_order_is_decided_in_this_method": false}, "notes_on_the_results": {"notes": ["A strained cell's electrons did not reach self-consistency.", "The remaining notes are on the crystal's structure and ground state.", "The magnetic order is undecided, since the lowest states are too close to rank with confidence.", "In its magnetic order, a distortion strains the crystal by up to 0.5% and shifts atoms by up to 0.02 Å, which is averaged out in the structure that is given."]}, "run_times": {"this_calculation": ["r²SCAN relaxation in a fixed cell for the elastic constants, 5 runs (13 atoms, 726 k-points, spin-polarised): from 9 s to 15 s (both of those: 5 steps) on one H100 GPU, summing to 53 s.", "r²SCAN relaxation in a fixed cell for the elastic constants, 2 runs (13 atoms, 726 k-points, spin-polarised): 2.0 min (4 steps) and 3.7 min (5 steps) on 16 vCPUs (AMD EPYC).", "r²SCAN relaxation in a fixed cell for the elastic constants, with its SCF unconverged, 2 runs (13 atoms, 726 k-points, spin-polarised): 2.6 to 6.2 min each on one H100 GPU.", "r²SCAN relaxation in a fixed cell for the elastic constants, with its SCF unconverged, 2 runs (13 atoms, 726 k-points, spin-polarised): 21 to 52 min each on 16 vCPUs (AMD EPYC).", "Together these used 21 vCPU-hours and 9.6 min of an H100."]}}